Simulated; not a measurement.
{"material": "I4/mcm Mo₅Si₃(100) on P6₃/mmc Hf(10-10)", "family": "joints between two conductors", "design": {"substrate": "Hf", "film": "Mo5Si3", "fit": 1}, "method": "One abrupt interface between two stoichiometric slabs in vacuum, at 0 K, with the film strained to the substrate. Indices are on the axes of each space group's standard setting. Each crystal was relaxed beforehand in r²SCAN+rVV10 in VASP. The learned potential PET-MAD ranked its faces and endings, and with D3 chose the arrangement, and but for magnetic metals and some other magnets set the film's thinning and inner displacements and each slab's far face, which DFT holds as they are. r²SCAN+rVV10 in our DFT code (PAW, 480 eV, dipole correction) relaxed up to 6 Å on each side of the interface, and the same atoms of each slab alone, for up to three pairs of endings. The values are those of the pair with the highest work of separation less the cost of its two cuts, which is the potential's less what the bare slabs gain in DFT.", "check_against_measurements": {"summary": "The works were compared with published values for 30 pairs. The 6 pairs of solid elements, whose values rest on estimated surface energies, were 0.27 J/m² off (root mean square), but the 24 of a metal on a carbide, nitride or boride, mostly measured as liquid drops and then raised by 28% (the median by which the solid metals' calculated surface energies exceed their liquids' measured surface tensions), were 1.3 J/m² too high on average, and their differences hardly beat predicting none (1.15 against 1.26 J/m²). The work functions of 41 faces, nearly all of elements, were 0.31 eV off, and 0.11 eV too low on average. Works between other compounds, and the distance, are unchecked. About a fifth of the library was added after this comparison: most of its magnets, ordered alloys and semimetals, every crystal of over 24 atoms, and those with Pr, Nd or a noble gas.", "properties": {"work of separation": {"bar": "missed, with an error in a change of 1.18 J/m², against a bar of 0.45 and 1.44 for predicting no change", "least_change_taken_as_resolved": "1.45 J/m²"}, "contact potential": {"bar": "missed, with an error in a change of 0.41 eV, against a bar of 0.30 and 0.82 for predicting no change", "least_change_taken_as_resolved": "0.45 eV"}}}, "warnings": ["Nothing tests how far the two crystals would react in time, or whether this interface could be grown. Other faces, endings or oxygen contents can give very different values."], "substrate": {"formula": "Hf", "space_group": "P6_3/mmc", "lattice_lengths_A": [3.183, 3.183, 5.022], "face": "(10-10)", "cells_in_the_ending": 1, "outer_planes_before_relaxing": "Hf, Hf at 0.9 Å, Hf at 2.8 Å", "bare_work_function_eV": 3.94}, "film": {"formula": "Mo5Si3", "space_group": "I4/mcm", "lattice_lengths_A": [9.634, 9.634, 4.892], "face": "(100)", "cells_in_the_ending": 1, "outer_planes_before_relaxing": "Mo₂, Mo₂Si₂ at 0.7 Å, Mo₂ at 1.5 Å, Si₂ at 2.4 Å", "on_the_relaxed_bare_face": "each element's outermost atom lies at a depth of 0.0 Å for Mo and 0.1 Å for Si", "note": "The lattice lengths are the unstrained crystal's, and the bare levels the strained film's.", "bare_work_function_eV": 4.35}, "fit": "1 cell of Mo₅Si₃(100) on 3 of Hf(10-10), with [001] along [0001], in 48.0 Å² and 78 atoms; the film is strained by +2.7% and −0.9% in the plane and −0.3% along its normal", "values": {"work_of_separation_J_per_m2": 4.64, "shortest_distance_across_A": 2.59, "contact_potential_eV": 0.41}, "standard_errors": {}, "definitions": {"work_of_separation_J_per_m2": "The energy to part the interface into two relaxed slabs, with the film still strained.", "shortest_distance_across_A": "The shortest distance between an atom of the substrate and one of the film.", "contact_potential_eV": "The film's work function less the substrate's, on the bare faces that join."}, "search": ["the learned potential PET-MAD, with D3's dispersion, relaxed 30 placings of 3 pairs of endings, and has a work of separation of 4.83 J/m² for this one", "Hf ends, before relaxing and in one cell of its face, in Hf, Hf at 0.9 Å, Hf at 2.8 Å", "Mo₅Si₃ ends, before relaxing and in one cell of its face, in Mo₂, Mo₂Si₂ at 0.7 Å, Mo₂ at 1.5 Å, Si₂ at 2.4 Å"], "other_endings": ["in the same DFT with Mo₅Si₃ ending in Si₂, Mo₂ at 0.5 Å, Mo₂ at 1.0 Å, Si₂ at 1.6 Å, which ranks 0.40 J/m² behind: contact potential +0.64 eV and work of separation 4.23 J/m², with a bare work function of 4.58 eV for Mo₅Si₃ and Si–Hf nearest across (its joined cell's furthest atom, of Mo, moved 0.58 Å)", "in the same DFT with Mo₅Si₃ ending in Mo₂, Si₂ at 1.0 Å, Mo₂ at 1.9 Å, Mo₂Si₂ at 2.7 Å, which ranks 0.98 J/m² behind: contact potential +0.14 eV and work of separation 3.46 J/m², with a bare work function of 4.09 eV for Mo₅Si₃ and Mo–Hf nearest across (its joined cell's furthest atom, of Hf, moved 0.96 Å)"], "bonding": "shortest distance across 2.59 Å (Mo–Hf, the film's atom first); contacts within 1.17 times their covalent radii and 0.7 Å of both atoms' shortest: Mo–Hf 37.5 per nm² at 2.59–3.60 Å, Si–Hf 8.3 per nm² at 2.71–3.21 Å", "structure": {"cell_A": [[0.0, 5.022, 0.0], [-9.548, 0.0, 0.0], [0.0, 0.0, 40.32]], "symbols": "Hf Hf Hf Hf Hf Hf Hf Hf Hf Hf Hf Hf Hf Hf Hf Hf Hf Hf Hf Hf Hf Hf Hf Hf Hf Hf Hf Hf Hf Hf Si Si Mo Mo Mo Mo Si Si Mo Mo Mo Mo Si Si Mo Mo Si Si Mo Mo Mo Mo Si Si Mo Mo Mo Mo Si Si Mo Mo Si Si Mo Mo Mo Mo Si Si Mo Mo Mo Mo Si Si Mo Mo", "substrate_atoms": 30, "positions_from_the_learned_potential_A": [[-3.2, 3.77, 6.77], [-4.79, 1.26, 7.66], [-4.78, 3.77, 9.44], [-6.37, 1.26, 10.38], [-3.18, 3.77, 12.21], [-4.77, 1.26, 13.13], [-4.79, 3.77, 14.99], [-6.27, 1.25, 15.89], [-3.21, 3.77, 17.53], [-4.58, 1.26, 18.4], [-0.02, 3.77, 6.77], [-1.61, 1.26, 7.66], [-1.6, 3.77, 9.44], [-3.19, 1.26, 10.38], [-0.0, 3.77, 12.21], [-1.59, 1.26, 13.13], [-1.56, 3.76, 14.89], [-3.13, 1.25, 15.76], [-0.12, 3.77, 17.85], [-1.53, 1.26, 18.73], [-6.38, 3.77, 6.77], [-7.97, 1.26, 7.66], [-7.97, 3.77, 9.44], [-0.01, 1.26, 10.38], [-6.37, 3.77, 12.21], [-7.96, 1.26, 13.13], [-7.93, 3.76, 15.15], [-0.09, 1.25, 15.84], [-6.48, 3.77, 18.68], [-8.1, 1.26, 18.26], [-2.89, 1.66, 33.54], [-6.06, 4.14, 33.55], [-0.55, 1.02, 32.83], [-8.41, 3.55, 32.84], [-3.79, 3.95, 32.46], [-5.18, 1.43, 32.46], [-1.32, 3.61, 32.16], [-7.65, 1.12, 32.15], [-6.63, 3.79, 31.08], [-2.35, 1.27, 31.07], [-9.24, 2.47, 30.42], [-9.27, 4.98, 30.42], [-4.48, 2.57, 30.36], [-4.5, 0.06, 30.36], [-2.3, 3.77, 29.68], [-6.68, 1.26, 29.68], [-7.66, 3.76, 28.78], [-1.3, 1.24, 28.78], [-5.21, 3.78, 28.25], [-3.76, 1.26, 28.25], [-8.54, 1.26, 27.76], [-0.43, 3.77, 27.76], [-6.09, 1.3, 27.2], [-2.88, 3.73, 27.2], [-1.85, 1.26, 26.34], [-7.12, 3.77, 26.34], [-4.48, 0.01, 25.61], [-4.48, 2.52, 25.59], [-9.26, 0.01, 25.6], [-9.26, 2.52, 25.6], [-7.13, 1.26, 24.9], [-1.84, 3.77, 24.85], [-2.89, 1.25, 24.0], [-6.07, 3.78, 24.05], [-0.45, 1.26, 23.42], [-8.54, 3.77, 23.48], [-3.75, 3.77, 22.96], [-5.2, 1.26, 22.95], [-1.28, 3.77, 22.35], [-7.7, 1.26, 22.49], [-6.64, 3.77, 21.68], [-2.32, 1.26, 21.57], [-9.17, 2.53, 20.7], [-9.17, 5.01, 20.7], [-4.47, 2.56, 20.78], [-4.46, 4.98, 20.78], [-2.31, 3.77, 20.09], [-6.54, 1.26, 20.35]], "relaxed_positions_A": [[-3.2, 3.77, 6.77], [-4.79, 1.26, 7.66], [-4.78, 3.77, 9.44], [-6.37, 1.26, 10.38], [-3.18, 3.77, 12.21], [-4.77, 1.26, 13.13], [-4.81, 3.77, 15.01], [-6.31, 1.25, 15.91], [-3.22, 3.77, 17.56], [-4.6, 1.26, 18.42], [-0.02, 3.77, 6.77], [-1.61, 1.26, 7.66], [-1.6, 3.77, 9.44], [-3.19, 1.26, 10.38], [0.0, 3.77, 12.21], [-1.59, 1.26, 13.13], [-1.58, 3.77, 14.91], [-3.15, 1.26, 15.77], [-0.13, 3.77, 17.86], [-1.54, 1.26, 18.74], [-6.38, 3.77, 6.77], [-7.97, 1.26, 7.66], [-7.97, 3.77, 9.44], [-0.01, 1.26, 10.38], [-6.37, 3.77, 12.21], [-7.96, 1.26, 13.13], [-7.95, 3.77, 15.14], [-0.09, 1.26, 15.84], [-6.5, 3.77, 18.64], [-8.1, 1.26, 18.31], [-2.86, 1.65, 33.57], [-6.02, 4.14, 33.58], [-0.52, 1.02, 32.86], [-8.38, 3.55, 32.87], [-3.75, 3.95, 32.49], [-5.15, 1.43, 32.49], [-1.28, 3.6, 32.2], [-7.62, 1.12, 32.18], [-6.59, 3.78, 31.11], [-2.32, 1.27, 31.1], [-9.21, 2.47, 30.45], [-9.24, 4.98, 30.45], [-4.44, 2.57, 30.39], [-4.47, 0.06, 30.39], [-2.27, 3.77, 29.71], [-6.64, 1.26, 29.71], [-7.63, 3.76, 28.81], [-1.27, 1.24, 28.81], [-5.17, 3.77, 28.28], [-3.73, 1.26, 28.28], [-8.51, 1.26, 27.79], [-0.4, 3.77, 27.79], [-6.06, 1.29, 27.23], [-2.84, 3.73, 27.23], [-1.82, 1.26, 26.37], [-7.09, 3.77, 26.37], [-4.45, 0.0, 25.64], [-4.45, 2.51, 25.62], [-9.23, 0.0, 25.63], [-9.23, 2.52, 25.63], [-7.09, 1.26, 24.93], [-1.81, 3.77, 24.9], [-2.88, 1.25, 24.02], [-6.04, 3.78, 24.08], [-0.45, 1.26, 23.47], [-8.52, 3.77, 23.5], [-3.74, 3.77, 22.97], [-5.19, 1.26, 22.97], [-1.25, 3.77, 22.38], [-7.7, 1.26, 22.52], [-6.63, 3.77, 21.7], [-2.3, 1.26, 21.58], [-9.16, 2.53, 20.72], [-9.16, 5.0, 20.72], [-4.45, 2.56, 20.79], [-4.44, 4.98, 20.79], [-2.28, 3.77, 20.11], [-6.54, 1.26, 20.38]], "largest_force_eV_per_A": 0.035}, "run_times": ["structure search with the learned potential PET-MAD and D3 (78 atoms): 226 s on 16 vCPUs (AMD EPYC).", "r²SCAN+rVV10 relaxation of a slab in our DFT code, 7 runs (30 to 78 atoms): 50 to 498 s each on 16 vCPUs (AMD EPYC, Intel Xeon).", "r²SCAN+rVV10 single point of a slab in our DFT code, 7 runs (30 to 78 atoms): 43 to 437 s each on 16 vCPUs (Intel Xeon)."]}